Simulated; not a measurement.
{"material": "amorphous Ta₀.₆Hf₀.₄O₂.₃ on monolayer MoS₂", "family": "amorphous insulators on monolayer channels", "design": {"channel": "MoS2", "host": "Ta", "guest": "Hf", "share": 0.4, "nitrogen": 0}, "what": "one periodic stack of amorphous Ta₀.₆Hf₀.₄O₂.₃ and monolayer MoS₂, with two interfaces", "formula": "Hf13Mo12Ta20H8O80S24", "method": "A stack is periodic, with one perfect trigonal prismatic sheet of 12 formula units between the two faces of a film of the insulator. The film was melted and quenched alone by the learned potential PET-MAD, with every mass set to 25 u, and four hydrogens on each face, which extra anions balance (two H₂O in an oxide). Restraints kept it within 21 Å, the anions apart, and each hydrogen on an anion near its face. That potential, with D3's dispersion, laid the sheet on the film and set the stack's height. Then r²SCAN+rVV10 relaxed its atoms for up to about eight steps at Γ, and r²SCAN at one other k-point lined up the sheet and the film's middle by the potentials at their atoms. The insulator's edges are medians over 6 cells of the glass alone, which PET-MAD quenched and r²SCAN relaxed. They are from PBE0 with 1/ε∞ of exact exchange, in one snapshot of PET-MAD's zero-point and 300 K vibrations. The sheet is cut from the 2H crystal, as r²SCAN+rVV10 relaxes that. Its edges are the free sheet's in HSE06, each moved as spin–orbit coupling moves r²SCAN's. The code is our DFT code, but for the crystal, the spin–orbit shifts and the glass's ε∞, which are VASP's.", "check_against_measurements": {"summary": "This method failed its check, against 20 barriers for holes by photoemission on MoS₂ and WS₂ of one or more layers. A change of insulator was 1.31 eV off (root mean square), where 0.5 was allowed and predicting no change gives 1.28. The values were 1.0 eV off, and the worst, one each of TiO₂ and ZnO, 2.5 eV. Three changes of channel on silica were 0.95 eV off, against 0.57. Six conduction edges by internal photoemission were from 0.4 eV too low to 1.4 eV too high. These figures are from before hydrogen was tethered to the anions in the melt. The channel's gap, which the barrier for electrons subtracts, is unchecked, as are the density, the permittivity and the bonds.", "properties": {}}, "caveats": ["The barriers rest on the dipoles of the film's faces, which the potential and the assumed amount of hydrogen set, and the standard errors leave that out. The potential feels no long-range field, and nothing keeps a film unpolarised. So a stack's barriers are for the film's middle, between faces whose own can differ by 2 eV. An insulator that is grown on a sheet may meet it quite differently, and its screening of the sheet's gap isn't included.", "A stack has a gap if r²SCAN gives it over 0.3 eV at its one k-point. The others are averaged in, and the mean is unsound if they are the majority.", "By our own rule, a cell is partly crystallised if its cations' strongest Bragg peak is over half a perfect crystal's. Glassy ones have 0.15 to 0.4 of it, and some lie between.", "The hybrid's gaps of these glasses can miss those of real films by about 2 eV either way. Silica's is 9.9 eV against a measured 8.9 (Afanas'ev and Stesmans, 2000).", "The quick quench leaves defects in some films, such as molecules of water, or silicon with under four anions."], "this_stack": {"electron_barrier_ev": 1.625, "hole_barrier_ev": 1.918, "r2scan_gap_at_one_k_point_ev": 2.108}, "mean_of_all_stacks": {"electron_barrier_ev": 1.571, "hole_barrier_ev": 1.972, "percent_with_a_gap": 100.0}, "partly_crystallised": false, "strongest_bragg_peak_of_the_cations": 0.375, "closest_pair_across_without_hydrogen": {"atoms": "S–O", "angstrom": 3.03}, "hydrogens_on_no_anion": 0, "oxygens_with_two_or_more_hydrogens": 1, "quench_ps": 14.1, "structure_from_learned_potential": {"lattice_angstrom": [[11.0, 0.0, 0.0], [-5.5, 9.526, 0.0], [0.0, 0.0, 26.693]], "sites_fractional": [["Mo", 0.1641, 0.6583, 0.0598], ["S", 0.8305, 0.3251, 0.0014], ["S", 0.8294, 0.323, 0.1175], ["Mo", 0.3299, 0.9913, 0.0601], ["S", 0.9971, 0.6583, 0.0018], ["S", 0.998, 0.6583, 0.1183], ["Mo", 0.1641, 0.1581, 0.0599], ["S", 0.8311, 0.8243, 0.0021], ["S", 0.8317, 0.8257, 0.1184], ["Mo", 0.3322, 0.4915, 0.0594], ["S", 0.9981, 0.1575, 0.0015], ["S", 0.9981, 0.1588, 0.1181], ["Mo", 0.4974, 0.824, 0.06], ["S", 0.1647, 0.4917, 0.0014], ["S", 0.1662, 0.4919, 0.1169], ["Mo", 0.4965, 0.325, 0.0606], ["S", 0.1636, 0.9913, 0.0018], ["S", 0.1638, 0.9919, 0.1183], ["Mo", 0.6647, 0.659, 0.0604], ["S", 0.331, 0.3243, 0.0016], ["S", 0.3294, 0.3253, 0.1182], ["Mo", 0.8324, 0.9915, 0.06], ["S", 0.499, 0.6586, 0.0017], ["S", 0.4972, 0.658, 0.1182], ["Mo", 0.6637, 0.1578, 0.0594], ["S", 0.331, 0.8252, 0.0017], ["S", 0.3305, 0.8246, 0.1181], ["Mo", 0.831, 0.4911, 0.0603], ["S", 0.4957, 0.1595, 0.0022], ["S", 0.4977, 0.1571, 0.118], ["Mo", 0.9974, 0.8249, 0.0601], ["S", 0.6642, 0.4919, 0.0025], ["S", 0.6651, 0.4924, 0.1186], ["Mo", 0.9971, 0.3237, 0.0595], ["S", 0.6648, 0.9905, 0.0019], ["S", 0.6648, 0.9921, 0.1178], ["O", 0.235, 0.0741, 0.8619], ["O", 0.0082, 0.3601, 0.7871], ["O", 0.1488, 0.4615, 0.6905], ["Ta", 0.4347, 0.3298, 0.36], ["O", 0.1172, 0.7105, 0.5882], ["O", 0.2825, 0.7988, 0.4994], ["O", 0.3809, 0.0002, 0.6844], ["Hf", 0.5261, 0.2033, 0.2742], ["O", 0.4632, 0.3842, 0.5248], ["O", 0.1678, 0.5049, 0.5623], ["O", 0.9451, 0.1739, 0.5232], ["Ta", 0.2597, 0.5413, 0.3263], ["O", 0.7446, 0.368, 0.7266], ["O", 0.2234, 0.6981, 0.3241], ["O", 0.171, 0.4789, 0.3864], ["O", 0.6585, 0.9488, 0.8253], ["Hf", 0.1462, 0.9049, 0.562], ["Ta", 0.0301, 0.1153, 0.4689], ["O", 0.1315, 0.4364, 0.2798], ["Ta", 0.2769, 0.0911, 0.6774], ["O", 0.6968, 0.6744, 0.5021], ["O", 0.5691, 0.9358, 0.3658], ["O", 0.0315, 0.2209, 0.4183], ["O", 0.6854, 0.6337, 0.7685], ["Ta", 0.9776, 0.111, 0.5836], ["O", 0.7976, 0.4928, 0.8197], ["O", 0.6711, 0.5242, 0.6522], ["O", 0.0732, 0.087, 0.3206], ["O", 0.2612, 0.3818, 0.7879], ["O", 0.9103, 0.4653, 0.3518], ["O", 0.1609, 0.2434, 0.5937], ["O", 0.2152, 0.2469, 0.4948], ["Hf", 0.1678, 0.0041, 0.3643], ["Hf", 0.1127, 0.6271, 0.5138], ["O", 0.0029, 0.4851, 0.4642], ["Ta", 0.8226, 0.5181, 0.6837], ["O", 0.3188, 0.1842, 0.4118], ["O", 0.9767, 0.4498, 0.2046], ["O", 0.93, 0.1852, 0.243], ["O", 0.9618, 0.1593, 0.725], ["Ta", 0.3977, 0.2294, 0.4801], ["O", 0.8624, 0.9473, 0.6318], ["O", 0.5573, 0.9249, 0.4703], ["Hf", 0.9133, 0.3792, 0.2748], ["O", 0.8278, 0.9509, 0.4642], ["O", 0.5635, 0.9609, 0.5735], ["O", 0.3811, 0.5654, 0.4938], ["Ta", 0.9063, 0.0796, 0.307], ["O", 0.4674, 0.1497, 0.8047], ["Hf", 0.1545, 0.5773, 0.6286], ["O", 0.7754, 0.1812, 0.4272], ["O", 0.63, 0.0116, 0.6735], ["Ta", 0.8127, 0.0397, 0.6782], ["O", 0.4992, 0.6663, 0.8114], ["Ta", 0.2539, 0.9765, 0.8073], ["O", 0.0906, 0.8058, 0.8154], ["Ta", 0.7, 0.9926, 0.4239], ["O", 0.535, 0.1793, 0.4845], ["O", 0.7588, 0.9167, 0.2756], ["O", 0.7147, 0.2211, 0.8095], ["O", 0.3402, 0.166, 0.3194], ["Hf", 0.8865, 0.6854, 0.7959], ["O", 0.7098, 0.6481, 0.3228], ["O", 0.563, 0.0724, 0.9029], ["Ta", 0.4721, 0.43, 0.6646], ["O", 0.1376, 0.9827, 0.6327], ["O", 0.2816, 0.0479, 0.5106], ["Hf", 0.8744, 0.6318, 0.3425], ["O", 0.4335, 0.9892, 0.2768], ["O", 0.3759, 0.9001, 0.818], ["O", 0.012, 0.7452, 0.5109], ["Ta", 0.6298, 0.3393, 0.7896], ["Ta", 0.4606, 0.9285, 0.6331], ["O", 0.4062, 0.4888, 0.6118], ["Ta", 0.1393, 0.3228, 0.7303], ["O", 0.5126, 0.3651, 0.7382], ["O", 0.5256, 0.4068, 0.8301], ["Hf", 0.4523, 0.9816, 0.5159], ["O", 0.4706, 0.2805, 0.2194], ["O", 0.0082, 0.9764, 0.5402], ["O", 0.9427, 0.4948, 0.6434], ["O", 0.8853, 0.5568, 0.2701], ["Ta", 0.5415, 0.5908, 0.4613], ["O", 0.744, 0.8934, 0.7312], ["O", 0.3153, 0.9439, 0.3749], ["Ta", 0.5648, 0.0482, 0.8345], ["Hf", 0.8884, 0.7903, 0.4691], ["O", 0.0364, 0.8192, 0.3377], ["Hf", 0.9595, 0.3642, 0.4036], ["O", 0.8974, 0.1898, 0.6295], ["O", 0.5979, 0.3521, 0.332], ["O", 0.0599, 0.9736, 0.4335], ["O", 0.7136, 0.2464, 0.2593], ["O", 0.5103, 0.4203, 0.4287], ["O", 0.933, 0.6725, 0.7235], ["O", 0.5874, 0.7189, 0.4101], ["O", 0.9025, 0.2355, 0.3343], ["O", 0.441, 0.5388, 0.7131], ["O", 0.8468, 0.8317, 0.8275], ["O", 0.8097, 0.9604, 0.3676], ["Hf", 0.6501, 0.7829, 0.3313], ["O", 0.4273, 0.245, 0.6429], ["Ta", 0.4635, 0.4936, 0.7822], ["O", 0.3487, 0.7375, 0.6436], ["Ta", 0.3928, 0.8715, 0.3312], ["O", 0.3779, 0.4492, 0.3348], ["Ta", 0.6903, 0.8082, 0.793], ["Hf", 0.2974, 0.4102, 0.5479], ["O", 0.4496, 0.7143, 0.3107], ["O", 0.2462, 0.2615, 0.694], ["O", 0.2133, 0.0365, 0.7467], ["O", 0.3501, 0.9729, 0.5875], ["O", 0.8451, 0.6617, 0.4158], ["H", 0.5331, 0.3527, 0.1967], ["H", 0.8624, 0.1349, 0.2171], ["H", 0.0562, 0.4405, 0.1957], ["H", 0.9053, 0.5986, 0.2374], ["H", 0.9057, 0.3076, 0.7916], ["H", 0.0493, 0.4146, 0.8169], ["H", 0.3056, 0.1708, 0.8677], ["H", 0.6026, 0.0504, 0.9317]]}, "structure_after_r2scan": {"lattice_angstrom": [[11.0, 0.0, 0.0], [-5.5, 9.526, 0.0], [0.0, 0.0, 26.693]], "sites_fractional": [["Mo", 0.1321, 0.6135, 0.0549], ["S", 0.7987, 0.2801, 0.9965], ["S", 0.7983, 0.2793, 0.1139], ["Mo", 0.2985, 0.9463, 0.0553], ["S", 0.9653, 0.6129, 0.9964], ["S", 0.9659, 0.6137, 0.1135], ["Mo", 0.1323, 0.1133, 0.0551], ["S", 0.7991, 0.7799, 0.9964], ["S", 0.7993, 0.7801, 0.1137], ["Mo", 0.2995, 0.4463, 0.0545], ["S", 0.9657, 0.1133, 0.9966], ["S", 0.9655, 0.1132, 0.1137], ["Mo", 0.4645, 0.7789, 0.0551], ["S", 0.1317, 0.4462, 0.9964], ["S", 0.1337, 0.4464, 0.1126], ["Mo", 0.4649, 0.2796, 0.0554], ["S", 0.1323, 0.9466, 0.9966], ["S", 0.1317, 0.9463, 0.1137], ["Mo", 0.6324, 0.6139, 0.055], ["S", 0.2991, 0.2791, 0.9963], ["S", 0.2983, 0.2801, 0.1136], ["Mo", 0.7998, 0.9466, 0.0551], ["S", 0.466, 0.6134, 0.9963], ["S", 0.4651, 0.6127, 0.1135], ["Mo", 0.6319, 0.1139, 0.055], ["S", 0.2987, 0.7803, 0.9965], ["S", 0.2985, 0.7794, 0.1138], ["Mo", 0.7995, 0.4464, 0.0553], ["S", 0.464, 0.1137, 0.9971], ["S", 0.4654, 0.1127, 0.1138], ["Mo", 0.9654, 0.7797, 0.0549], ["S", 0.6322, 0.4464, 0.9969], ["S", 0.6329, 0.4473, 0.1134], ["Mo", 0.9647, 0.2794, 0.0551], ["S", 0.6322, 0.9458, 0.9974], ["S", 0.6321, 0.9466, 0.1135], ["O", 0.2507, 0.1023, 0.8653], ["O", 0.0148, 0.3624, 0.7909], ["O", 0.1502, 0.4683, 0.6914], ["Ta", 0.444, 0.3438, 0.3608], ["O", 0.1267, 0.7254, 0.5896], ["O", 0.294, 0.8202, 0.5034], ["O", 0.3892, 0.0125, 0.6874], ["Hf", 0.5333, 0.2131, 0.2759], ["O", 0.4769, 0.4078, 0.5245], ["O", 0.1777, 0.5201, 0.5646], ["O", 0.9584, 0.1912, 0.523], ["Ta", 0.2672, 0.5535, 0.3262], ["O", 0.758, 0.3967, 0.7309], ["O", 0.2307, 0.7105, 0.325], ["O", 0.1796, 0.4905, 0.3864], ["O", 0.6621, 0.9662, 0.8087], ["Hf", 0.159, 0.921, 0.5625], ["Ta", 0.0432, 0.1296, 0.4693], ["O", 0.1401, 0.4526, 0.2788], ["Ta", 0.2872, 0.1058, 0.6792], ["O", 0.7091, 0.6901, 0.5046], ["O", 0.5774, 0.9478, 0.3692], ["O", 0.0436, 0.2352, 0.419], ["O", 0.6942, 0.6387, 0.77], ["Ta", 0.9894, 0.1271, 0.5833], ["O", 0.8076, 0.5138, 0.826], ["O", 0.6786, 0.5437, 0.6566], ["O", 0.0833, 0.0997, 0.3231], ["O", 0.264, 0.389, 0.7896], ["O", 0.9172, 0.4778, 0.3541], ["O", 0.1729, 0.2584, 0.5943], ["O", 0.2284, 0.2649, 0.4954], ["Hf", 0.1789, 0.0155, 0.3658], ["Hf", 0.1256, 0.6442, 0.5153], ["O", 0.0179, 0.5013, 0.4656], ["Ta", 0.8348, 0.5474, 0.6884], ["O", 0.3311, 0.1972, 0.4133], ["O", 0.9688, 0.4462, 0.2035], ["O", 0.9398, 0.1966, 0.245], ["O", 0.97, 0.163, 0.7247], ["Ta", 0.4114, 0.2487, 0.481], ["O", 0.8698, 0.9593, 0.6284], ["O", 0.5704, 0.9428, 0.4741], ["Hf", 0.9202, 0.3887, 0.2757], ["O", 0.8403, 0.9671, 0.4657], ["O", 0.5744, 0.9763, 0.5771], ["O", 0.3921, 0.5849, 0.4958], ["Ta", 0.9169, 0.0929, 0.3092], ["O", 0.4806, 0.1694, 0.8071], ["Hf", 0.1606, 0.5918, 0.6304], ["O", 0.7857, 0.1964, 0.429], ["O", 0.639, 0.0232, 0.6764], ["Ta", 0.8207, 0.0474, 0.677], ["O", 0.5077, 0.679, 0.8107], ["Ta", 0.2645, 0.0003, 0.8109], ["O", 0.0987, 0.8331, 0.8216], ["Ta", 0.71, 0.0075, 0.4264], ["O", 0.549, 0.199, 0.4873], ["O", 0.7684, 0.9294, 0.2783], ["O", 0.7267, 0.2436, 0.8116], ["O", 0.3491, 0.177, 0.3211], ["Hf", 0.8979, 0.7059, 0.8012], ["O", 0.7205, 0.6634, 0.3252], ["O", 0.5883, 0.0708, 0.9008], ["Ta", 0.4794, 0.4442, 0.6672], ["O", 0.1485, 0.9986, 0.6338], ["O", 0.2964, 0.0679, 0.5128], ["Hf", 0.8847, 0.6452, 0.3438], ["O", 0.4403, 0.9996, 0.2794], ["O", 0.3822, 0.9192, 0.8185], ["O", 0.0243, 0.7611, 0.5118], ["Ta", 0.6438, 0.3626, 0.7936], ["Ta", 0.4679, 0.9404, 0.6361], ["O", 0.4162, 0.5015, 0.6132], ["Ta", 0.1428, 0.3311, 0.7312], ["O", 0.517, 0.3771, 0.7416], ["O", 0.5315, 0.4212, 0.8339], ["Hf", 0.4666, 0.0021, 0.5194], ["O", 0.4801, 0.2805, 0.218], ["O", 0.0231, 0.9941, 0.5402], ["O", 0.9522, 0.5209, 0.648], ["O", 0.8963, 0.5689, 0.2715], ["Ta", 0.5524, 0.604, 0.4646], ["O", 0.7559, 0.8864, 0.7237], ["O", 0.3241, 0.9538, 0.3782], ["Ta", 0.5758, 0.0628, 0.8319], ["Hf", 0.8984, 0.804, 0.4705], ["O", 0.0476, 0.8319, 0.3386], ["Hf", 0.97, 0.3793, 0.405], ["O", 0.9074, 0.2022, 0.63], ["O", 0.6063, 0.3666, 0.3321], ["O", 0.0711, 0.9866, 0.4344], ["O", 0.7202, 0.2519, 0.2638], ["O", 0.5191, 0.4349, 0.4293], ["O", 0.9477, 0.6999, 0.7293], ["O", 0.6012, 0.7331, 0.4132], ["O", 0.9153, 0.2507, 0.3359], ["O", 0.4458, 0.5512, 0.7157], ["O", 0.8496, 0.8521, 0.8259], ["O", 0.8196, 0.976, 0.37], ["Hf", 0.6601, 0.7974, 0.3341], ["O", 0.4398, 0.2597, 0.6459], ["Ta", 0.4647, 0.5008, 0.7847], ["O", 0.3555, 0.7489, 0.6459], ["Ta", 0.401, 0.8824, 0.3335], ["O", 0.3849, 0.4604, 0.3346], ["Ta", 0.6953, 0.8161, 0.7874], ["Hf", 0.3079, 0.4273, 0.5487], ["O", 0.4589, 0.7277, 0.3135], ["O", 0.2559, 0.2769, 0.6949], ["O", 0.2254, 0.0563, 0.7492], ["O", 0.3606, 0.988, 0.5903], ["O", 0.8564, 0.6762, 0.4172], ["H", 0.5351, 0.3411, 0.191], ["H", 0.8728, 0.1469, 0.2188], ["H", 0.0534, 0.4457, 0.1949], ["H", 0.9103, 0.6077, 0.2384], ["H", 0.9119, 0.3151, 0.7947], ["H", 0.0552, 0.3875, 0.8239], ["H", 0.3219, 0.1985, 0.8719], ["H", 0.6073, 0.022, 0.9276]]}, "definitions": "The barrier for holes is the channel's valence edge less the insulator's, and that for electrons is the insulator's conduction edge less the channel's. By our own rule, the glass's valence edge passes over one filled level for every 20 anions, which in oxides usually puts it 0.2 to 0.7 eV under the highest, and with nitrogen can put it further. Its conduction edge passes over up to as many empty levels that are spread over fewer than ten atoms.", "run_times": ["r²SCAN and HSE06 on the channel in our DFT code, 2 runs (3 to 12 atoms): 8 to 30 s each on 16 vCPUs (AMD EPYC, Intel Xeon).", "melt, quench and vibrations of the glass with PET-MAD, 6 runs (99 atoms): 2,014 to 2,420 s each on 4 vCPUs (AMD EPYC).", "r²SCAN relaxation of the glass in our DFT code, 6 runs (99 atoms): 110 to 450 s each on 16 vCPUs (AMD EPYC, Intel Xeon).", "levels of the glass in our DFT code, once with HSE06 and twice with dielectric-dependent PBE0, 6 runs (99 atoms): 310 to 580 s each on 16 vCPUs (AMD EPYC, Intel Xeon).", "melt and quench of the film with PET-MAD, 16 runs (121 atoms): 1,759 to 2,041 s each on 4 vCPUs (AMD EPYC).", "relaxation of the sheet on the film with PET-MAD and D3, 16 runs (157 atoms): 407 to 778 s each on 4 vCPUs (AMD EPYC, Intel Xeon).", "r²SCAN+rVV10 relaxation of the stack in our DFT code, 16 runs (157 atoms): 81 to 252 s each on 16 vCPUs (AMD EPYC, Intel Xeon)."]}